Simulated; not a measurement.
{"formula": "LaAgAl3", "space_group": "I4mm", "property": "electric field gradients and quadrupole couplings", "method": {"name": "r²SCAN", "program": "dft", "known_error": "In our tests on 74 crystals, 83 quadrupole couplings of various elements lay typically 10% from the measured ones, and within 25% four times in five, though small ones can be far off."}, "notes": ["The gradients are for atoms at rest. Vzz is the tensor's principal value of largest size. A coupling is the size of eQVzz/h, for the isotope's tabulated quadrupole moment Q (Stone, IAEA, INDC(NDS)-0833, 2021). A site's number counts its element's sites in the structure's order."], "caution": "Some of these results are doubtful; see the notes after them.", "values": {"sites": {"La": {"Vzz_1e21_V_per_m2": 5.92, "asymmetry": 0.0, "isotope": "139La", "quadrupole_coupling_size_MHz": 29.5, "highest_NQR_line_MHz": 6.32}, "Ag": {"Vzz_1e21_V_per_m2": -1.08, "asymmetry": 0.0}, "Al1": {"Vzz_1e21_V_per_m2": -0.23, "asymmetry": 0.0, "Vzz_axis": "along c (towards a neighbouring Ag)", "isotope": "27Al", "quadrupole_coupling_size_MHz": 0.824, "highest_NQR_line_MHz": 0.247}, "Al2": {"Vzz_1e21_V_per_m2": -1.79, "asymmetry": 0.72, "Vzz_axis": "along c", "isotope": "27Al", "quadrupole_coupling_size_MHz": 6.33, "highest_NQR_line_MHz": 1.75}}}, "structure": {"cell": {"a": 4.362, "c": 11.077}, "sites": [["La", "2a", 0, 0, 0], ["Ag", "2a", 0, 0, 0.364], ["Al", "2a", 0, 0, 0.5938], ["Al", "4b", 0, 0.5, 0.238]], "relaxed_in": "r²SCAN", "starting_structure": "a guess, made by putting other elements into another crystal's structure, and relaxing or resizing it with learned potentials"}, "ground_state": {"method": "r²SCAN", "program": "dft", "energy_above_hull_meV_per_atom": 0, "magnetic_order": "none"}, "notes_on_the_results": {"notes": ["At Al1, a coarser mesh of k-points changes the gradient by 8%.", "By Löwdin's projections, Al1's p orbital along the axis of Vzz holds 0.82 electrons, and the two across it 0.75 each on average; Al2's p orbital along the axis of Vzz holds 0.88 electrons, and the two across it 0.72 each on average. These counts move charge from anions to cations, so they compare only between sites with like neighbours, and to about 0.03 electron. In our tests an imbalance of under 0.2 electron followed the gradient poorly.", "At La and Ag, a coarser mesh of k-points may change the gradient by up to a quarter, or by 0.04 × 10²¹ V/m² where it is small."]}, "run_times": {"this_property": ["r²SCAN single point with electric field gradients, 2 runs (5 atoms): 16 s (1,728 k-points) and 35 s (4,000 k-points) on 4 vCPUs (AMD EPYC).", "r²SCAN single point (5 atoms, 864 k-points): 13 s on 4 vCPUs (AMD EPYC).", "Together these used 4.3 vCPU-minutes."]}}